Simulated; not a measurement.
{"formula": "Th2N2S", "space_group": "P-3m1", "property": "Bader charges", "method": {"name": "r²SCAN, with Bader's analysis of the density", "program": "our DFT code", "known_error": "In our tests on over 100 crystals, our DFT code's and VASP's mean charges of an element differed by 0.01 e in the median, and by about 0.3 e at most, in perchlorates, where our DFT code's match a calculation with all the electrons."}, "notes": ["A Bader charge is not an oxidation state: in a salt it's usually smaller, and in an alloy it also counts how the atoms share the space.", "Our own script averages the atoms' charges, and gives any maximum of the density on a bond between two like atoms of a non-metal or metalloid to those atoms.", "The values leave out spin–orbit coupling.", "The remaining notes are on the crystal's structure and ground state.", "The gap in r²SCAN is typically 20 to 30% too narrow, by our tests."], "structure": {"cell": {"a": 4.017, "c": 6.953}, "sites": [["Th", "2d", "1/3", "2/3", 0.2887], ["N", "2d", "1/3", "2/3", 0.6304], ["S", "1a", 0, 0, 0]], "relaxed_in": "r²SCAN", "starting_structure": "a calculated one from the Materials Project"}, "values": {"mean_charges_e": {"Th": 2.43, "N": -1.75, "S": -1.35}, "mean_basin_volumes_Å3": {"Th": 19.7, "N": 15.4, "S": 27.1}}, "ground_state": {"method": "r²SCAN", "program": "our DFT code", "energy_above_hull_meV_per_atom": 0, "magnetic_order": "none"}, "run_times": {"this_property": ["Our DFT code, r²SCAN single point with Bader charges (5 atoms, 450 k-points): 6 s on 4 vCPUs (AMD EPYC)."]}}